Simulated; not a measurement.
{"material": "amorphous Si₄₃Se₅₇", "nominal_atomic_percent": {"Se": 57.0, "Si": 43.0}, "how_its_cells_were_made": "A learned potential (a NEP) cooled 6 melts of about 100 atoms (starting temperature 1200 K) at 0.7 K/ps, under 0.3 GPa, and another, PET-MAD, annealed them. VASP, in r²SCAN+rVV10 without spin, then relaxed each glass's atoms and volume at 0 K. The melts were cooled under a load, which was chosen to bring six trial glasses near their measured densities. So fast a quench leaves more disorder than a real glass has, and the composition may really crystallise or unmix.", "cell": "Number 4 of 6. One cell's values scatter about the glass's.", "atoms_in_the_cell": {"Se": 57, "Si": 43}, "structure": {"method": "A learned potential's quench, last relaxed in r²SCAN+rVV10 by our DFT code.", "cubic_cell_side_angstrom": 14.147, "positions_angstrom": {"Se": [[5.04, 12.29, 8.79], [8.19, 3.94, 8.8], [1.25, 12.58, 11.03], [6.53, 8.01, 6.97], [7.48, 7.81, 11.9], [4.52, 4.4, 8.67], [8.42, 5.66, 0.86], [13.86, 1.29, 5.32], [12.92, 5.84, 10.16], [12.18, 9.67, 9.43], [3.1, 1.37, 9.81], [11.83, 12.31, 12.01], [8.9, 10.64, 8.5], [5.38, 1.11, 6.7], [11.83, 13.06, 7.26], [11.96, 1.46, 0.19], [13.66, 5.08, 5.49], [1.7, 13.04, 7.18], [10.08, 0.82, 9.98], [2.87, 6.12, 4.53], [4.42, 8.67, 10.29], [8.38, 11.9, 5.42], [0.73, 2.9, 12.02], [7.36, 9.9, 1.08], [12.28, 5.14, 0.78], [3.73, 1.62, 13.8], [0.89, 12.17, 3.12], [4.66, 8.36, 14.08], [11.68, 10.0, 5.8], [8.79, 13.06, 14.0], [9.48, 7.17, 9.13], [10.36, 6.49, 4.72], [11.48, 2.99, 7.46], [3.23, 9.65, 6.8], [2.5, 5.61, 11.17], [6.46, 1.26, 10.27], [7.35, 2.14, 0.37], [4.75, 1.27, 2.99], [6.11, 4.08, 5.09], [1.57, 6.7, 0.78], [1.12, 8.88, 9.77], [12.87, 8.83, 2.34], [6.24, 7.18, 3.17], [9.79, 4.04, 12.23], [8.57, 0.79, 6.81], [3.02, 9.21, 3.09], [2.45, 2.75, 6.12], [10.9, 3.09, 3.66], [1.18, 3.5, 2.54], [4.71, 4.75, 1.46], [4.27, 12.28, 1.2], [6.15, 11.34, 12.08], [13.89, 1.23, 8.85], [10.8, 13.63, 3.21], [1.49, 10.41, 14.07], [5.96, 4.6, 12.03], [4.59, 12.29, 4.95]], "Si": [[10.67, 8.21, 1.72], [12.45, 3.11, 5.38], [13.81, 6.29, 13.67], [4.61, 3.28, 6.62], [10.35, 5.74, 13.75], [6.26, 3.7, 9.96], [13.31, 8.09, 10.61], [10.27, 11.5, 6.65], [4.35, 10.02, 4.82], [8.02, 11.02, 13.36], [4.81, 0.41, 8.77], [2.51, 7.87, 11.23], [7.85, 4.11, 13.41], [13.27, 9.88, 0.38], [13.6, 13.91, 0.12], [1.51, 4.27, 4.68], [2.5, 11.09, 1.97], [8.71, 8.44, 7.41], [12.91, 8.29, 12.88], [6.41, 8.81, 4.79], [13.04, 1.79, 10.99], [2.46, 8.29, 13.55], [8.32, 1.66, 8.88], [10.68, 0.83, 7.76], [9.95, 8.47, 5.45], [9.4, 10.13, 2.13], [10.06, 9.23, 10.0], [4.89, 5.41, 3.68], [14.13, 1.59, 3.09], [12.26, 11.98, 0.11], [1.07, 14.09, 1.87], [9.21, 9.3, 12.21], [3.63, 11.88, 7.0], [10.32, 12.23, 1.43], [8.5, 9.87, 4.29], [5.22, 2.53, 1.15], [13.63, 13.81, 11.92], [3.38, 0.25, 1.44], [1.46, 13.99, 9.27], [5.65, 9.1, 12.13], [11.89, 1.39, 2.46], [0.32, 5.12, 11.75], [10.7, 8.05, 13.48]]}}, "density": {"method": "The volume that VASP's r²SCAN+rVV10 gave after the learned potential's quench.", "known_error": "It was about 4% under the measured density in 32 chalcogenide glasses and films.", "g_per_cm3": 3.35}, "thermal_conductivity": {"method": "Calculated by the harmonic theory of Allen and Feldman, in r²SCAN+rVV10 without spin, by our plane-wave PAW DFT code. That relaxed the cell's atoms again at its volume, to 0.003 eV/Å, and found its force constants by perturbation theory, at 300 eV and Γ. They were interpolated to 4×4×4 wavevectors, with the long-ranged forces of the Born charges. A mode's diffusivity sums its couplings to the others by the heat flux, and we gave that sum's delta function a Gaussian's standard deviation of 0.56 meV, which is four spacings of the lower half of the modes. The modes have Bose–Einstein statistics, and the structure is frozen at every temperature. Anharmonicity, the long free paths of sound waves, any electrons' heat and a film's interfaces are left out.", "known_error": "It usually reads low, and it failed its check on changes. For about 35 chalcogenide glasses and films at room temperature, it gave a median of about 0.75 of the measured value, and 0.6 to 1.15 for eight in ten. Most bulk selenides read about 0.7, as did Ge₂Sb₂Te₅, the best-measured film, while one laboratory's films and two Te-rich glasses mostly read high. It followed the changes among bulk Ge–Ga–Se glasses, but among like tellurides it did worse than assuming none. Other temperatures are unchecked, and many such glasses soften or crystallise below 600 K.", "at_300_k_w_per_m_k": 0.202, "along_x_y_and_z_at_300_k_w_per_m_k": [0.254, 0.179, 0.173], "by_temperature_w_per_m_k": {"100 K": 0.151, "150 K": 0.174, "200 K": 0.188, "250 K": 0.196, "300 K": 0.202, "400 K": 0.208, "500 K": 0.212, "600 K": 0.214}}, "dielectric_response": {"method": "Perturbation theory in r²SCAN+rVV10 by our DFT code, on one shifted k-point, with the ions' part from the harmonic modes at Γ. One soft mode can dominate that part in a cell.", "known_error": "These weren't checked against measurements, and defect levels in a quenched cell's gap can inflate them. In 99 chalcogenide cells the electronic constant was a median 6% above that of a method in VASP, and the static one 9%. In this cell, the program warned that the k-points may be too few for this response.", "electronic_dielectric_constant": 6.1, "static_dielectric_constant": 9.24, "mean_born_charges_e": {"Se": -1.28, "Si": 1.7}}, "run_times": ["r²SCAN+rVV10 relaxation, perturbation theory with a field and Allen–Feldman sums in our DFT code (100 atoms): 794 s on 16 vCPUs (AMD EPYC)."]}